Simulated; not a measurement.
{"formula": "LaAgGeTe3", "space_group": "P2_1/m", "property": "orbital make-up of the electronic states", "method": {"name": "r²SCAN+rVV10, with Löwdin's projections of the states", "program": "our DFT code", "known_error": "In our tests on 61 crystals, our DFT code and VASP agreed within 0.05 eV on a centre and 1 point on a share nine times in ten, but another choice of orbitals often changes a share by 10 to 60% of itself, and typically moves a centre by 0.1 eV, or by 0.3 for an early metal's d and 0.7 for a metal's p."}, "notes": ["Our DFT code projects the states on free atoms' orbitals, made orthogonal by Löwdin's method, and our own script averages over energy, so counts and shares are approximate.", "A shell's centre is the mean energy of the middle 80% of its filled states, over all its element's atoms, and its marks are the means around their 10% and 90% points. Its count includes its share of the bonds, so a formally empty shell has one too.", "Energies are from the valence-band top, and states are counted down to −12 eV, or −17 for La 5d, Ge 4s, Ge 4p, Te 5s and Te 5p. A shell may have gaps between its marks, so its centre is a mean and needn't be a level. Weight in a distant band can pull a mark far out, and the centre too.", "The shares of the highest filled and the lowest empty state are means over any states that are degenerate with them. Those within 0.3 eV can differ, since a flatter band nearby can outweigh that state.", "The rest of the states lies in shells that aren't named, such as most elements' outer s, or in no orbital, as between the atoms. Most metals' empty p shells aren't projected on, so their neighbours' counts and shares take in part of that weight.", "The d shell of La is wide enough to take in part of the neighbours' states, so its weight in the filled states can be too high.", "The f shell of La is empty in the free atom, so its count is mixed in from other states, and its weight in the filled states depends much on the projection.", "r²SCAN puts the empty f levels of La too low, so their share of the lowest empty states can be too high.", "These states are calculated without spin–orbit coupling, which would split Te 5p.", "The remaining notes are on the crystal's structure and ground state.", "r²SCAN+rVV10 puts Cu's and Ag's filled d levels too high, so such a compound's gap is typically 0.6 to 1.1 eV too narrow, and can close."], "values": {"filled_shells": {"Ag 4d": {"electrons_per_atom": 9.9, "centre_eV": -4.29, "lower_mark_eV": -5.0, "upper_mark_eV": -2.7}, "La 5d": {"electrons_per_atom": 1.9, "centre_eV": null, "lower_mark_eV": null, "upper_mark_eV": -0.7}, "La 4f": {"electrons_per_atom": 0.2, "centre_eV": -1.37, "lower_mark_eV": -4.4, "upper_mark_eV": -0.4}, "Ge 4s": {"electrons_per_atom": 1.9, "centre_eV": -6.89, "lower_mark_eV": -10.8, "upper_mark_eV": -0.8}, "Ge 4p": {"electrons_per_atom": 2.1, "centre_eV": null, "lower_mark_eV": null, "upper_mark_eV": -1.5}, "Te 5s": {"electrons_per_atom": 1.7, "centre_eV": -10.86, "lower_mark_eV": -11.7, "upper_mark_eV": -7.9}, "Te 5p": {"electrons_per_atom": 4.4, "centre_eV": -2.28, "lower_mark_eV": -4.8, "upper_mark_eV": -0.6}}, "shares_within_0.3_eV_of_the_valence_band_top_percent": {"Te 5p": 68, "La 5d": 10, "Ge 4s": 8, "Ag 4d": 6, "Ge 4p": 3, "La 4f": 3, "the rest": 3}, "shares_within_0.3_eV_of_the_conduction_band_bottom_percent": {"La 5d": 56, "Te 5p": 15, "Ge 4p": 8, "La 4f": 5, "Te 5s": 2, "Ag 4d": 1, "Ge 4s": 1, "the rest": 12}, "shares_of_the_highest_filled_state_percent": {"Te 5p": 67, "Ge 4s": 14, "La 5d": 7, "Ag 4d": 4, "La 4f": 3, "Ge 4p": 2, "the rest": 3}, "shares_of_the_lowest_empty_state_percent": {"La 5d": 47, "Te 5p": 17, "Te 5s": 6, "Ge 4p": 4, "La 4f": 1, "Ag 4d": 1, "the rest": 24}}, "structure": {"cell": {"a": 8.71, "b": 4.312, "c": 9.617, "beta": 103.24}, "sites": [["Ag", "2e", 0.0816, 0.25, 0.079], ["La", "2e", 0.1848, 0.25, 0.7436], ["Ge", "2e", 0.6651, 0.25, 0.6423], ["Te", "2e", 0.1004, 0.25, 0.3771], ["Te", "2e", 0.5694, 0.25, 0.344], ["Te", "2e", 0.7354, 0.25, 0.9932]], "relaxed_in": "r²SCAN+rVV10", "starting_structure": "a calculated one from the Alexandria database"}, "ground_state": {"method": "r²SCAN+rVV10", "program": "our DFT code", "energy_above_hull_meV_per_atom": 63, "magnetic_order": "none"}, "notes_on_the_results": {"notes": ["Part of La 5d lies far down, among the s bands, which pull its lower mark down to −8.9 eV, and can pull its centre too, which comes out at −2.68 eV, so neither is given as a value.", "Part of Ge 4p lies far down, among the s bands, which pull its lower mark down to −10.1 eV, and can pull its centre too, which comes out at −3.78 eV, so neither is given as a value."]}, "run_times": {"this_property": ["Our DFT code, r²SCAN+rVV10 single point with density of states (12 atoms, 54 k-points, 546-point k-mesh for the density of states): 43 s on 16 vCPUs (AMD EPYC)."]}}